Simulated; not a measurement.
{"formula": "Hf3NbO", "space_group": "Pm-3m", "property": "Raman spectrum", "method": {"name": "harmonic modes at Γ, from force constants by perturbation theory in r²SCAN", "program": "The DFT code, with our own scripts for the modes and their symmetries", "known_error": "In our tests on 8 metals, half of 23 measured Raman lines were met within 2.1%, but three were 13 to 15% off."}, "notes": ["The k-points can move a metal's low modes far: in our tests a denser mesh raised one by half in one metal, and made a large imaginary one real in another.", "The values leave out spin–orbit coupling."], "caution": "Some of these results are doubtful; see the notes after them.", "values": {"lines_allowed_by_symmetry": 0, "strongest_line_cm-1": null, "strongest_line_percent_of_area": null, "strongest_line_efficiency_1e-9_per_cm_per_sr": 0, "total_efficiency_1e-9_per_cm_per_sr": 0, "lines": [], "optical_modes_by_where_symmetry_allows_them": {"infrared": "3T1u", "neither Raman nor infrared": "T2u"}}, "structure": {"cell": {"a": 4.442}, "sites": [["Hf", "3c", 0, 0.5, 0.5], ["Nb", "1a", 0, 0, 0], ["O", "1b", 0.5, 0.5, 0.5]], "relaxed_in": "r²SCAN", "starting_structure": "a calculated one from the Alexandria database"}, "ground_state": {"method": "r²SCAN", "program": "dft", "energy_above_hull_meV_per_atom": 87, "magnetic_order": "none"}, "notes_on_the_results": {"notes": ["There is no first-order Raman line. Weaker scattering by pairs of phonons isn't calculated.", "Its harmonic spectrum, by frozen waves, has a mode of 33i cm⁻¹ at M, so the crystal may distort at 0 K, and all of this is for the undistorted structure."]}, "run_times": {"this_property": ["r²SCAN DFPT Γ-point phonons with their ground state (5 atoms, 11×11×11 k-mesh): 13 min on 16 vCPUs (Intel Xeon)."]}}